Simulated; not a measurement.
{"formula": "FeHf(SO4)3", "space_group": "Cc", "property": "band gap", "method": {"name": "HSE06, without phonons or spin–orbit coupling, but for the values that name the coupling", "program": "dft", "known_error": "In our tests on 44 magnetic insulators of 3d metals, HSE06 missed the measured gap, mostly an edge of absorption, by 0.7 eV on average, and was usually too wide."}, "notes": ["Excitations within a partly filled d shell can absorb light far below this gap.", "That is with the moments along c, and is only an estimate, since a magnet's band edges may be other states in the two methods.", "Coordinates of k are in the reciprocal axes of the conventional cell.", "The remaining notes are on the crystal's structure and ground state.", "r²SCAN+U can choose the wrong magnetic order, or give one to a crystal that really has none.", "With a U, an order of the d orbitals can distort a crystal far more than it really does."], "values": {"band_gap_eV": 3.86, "gap_type": "direct", "valence_top_at": "zone-boundary point k = (0.5, 0.5, −0.5)", "conduction_bottom_at": "zone-boundary point k = (0.5, 0.5, −0.5)", "least_direct_gap_eV": 3.86, "band_gap_with_spin_orbit_eV": 3.8, "sizes_of_the_largest_moments_within_atomic_spheres_μB": {"Fe": 3.51}}, "structure": {"cell": {"a": 15.127, "b": 8.747, "c": 9.151, "beta": 124.34}, "sites": [["Fe", "4a", 0, 0.2479, 0], ["Hf", "4a", 0.2153, 0.2493, 0.6226], ["S", "4a", 0.1051, 0.034, 0.805], ["S", "4a", 0.2533, 0.3986, 0.3161], ["S", "4a", 0.461, 0.0982, 0.7974], ["O", "4a", 0.024, 0.0568, 0.1564], ["O", "4a", 0.0599, 0.142, 0.8639], ["O", "4a", 0.06, 0.3222, 0.4435], ["O", "4a", 0.1573, 0.3235, 0.1753], ["O", "4a", 0.1704, 0.1181, 0.7542], ["O", "4a", 0.1842, 0.0687, 0.4541], ["O", "4a", 0.2429, 0.4317, 0.7846], ["O", "4a", 0.2646, 0.3777, 0.4887], ["O", "4a", 0.3479, 0.3454, 0.3284], ["O", "4a", 0.3705, 0.1743, 0.7933], ["O", "4a", 0.4467, 0.1211, 0.6286], ["O", "4a", 0.4652, 0.0621, 0.3382]], "relaxed_in": "r²SCAN+U (U = 2.5 eV on Fe)", "starting_structure": "a guess, made by putting other elements into another crystal's structure, and relaxing or resizing it with learned potentials"}, "ground_state": {"method": "r²SCAN+U", "program": "dft", "energy_above_hull_meV_per_atom": 0, "band_gap_eV": 3.2, "band_gap_with_spin_orbit_eV": 3.14, "magnetic_order": "antiferromagnetic"}, "notes_on_the_results": {"notes": ["The valence bands are as high at the zone-boundary point k = (0.5, 0.5, 0), to within 0.01 eV.", "The gap with spin–orbit coupling is HSE06's, less the 0.06 eV that the coupling takes from the gap in r²SCAN+U on this structure.", "The remaining notes are on the crystal's structure and ground state.", "The crystal's relaxation began in space group R3c with 34 atoms in the primitive cell, and didn't keep that symmetry."]}, "run_times": {"this_property": ["HSE06 single point with band energies (34 atoms, 16 k-points, bands at 7 k-points, spin-polarised): 3.6 min on 16 vCPUs (AMD EPYC)."]}}